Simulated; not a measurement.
{"property": "capture of carriers at a defect's level", "host": "monoclinic HfO₂", "formula": "HfO2", "space_group": "P2_1/c", "defect": "Sn on a site of Hf next to a vacancy of O", "symbol": "Sn_Hf–v_O", "level": "(-1/-2)", "lies_on": "site 2 of O's 2 kinds (3 Hf at a mean 2.08 Å in the crystal)", "series": ["Capture at the levels of Sn_Hf–v_O in monoclinic HfO₂", "Capture at the (-1/-2) level of Sn_Hf in monoclinic HfO₂, alone and with a neighbouring defect", "Capture at the (-1/-2) level of v_O in monoclinic HfO₂, alone and with a neighbouring defect"], "method": "Every value is calculated by DFT, and not measured, in our plane-wave PAW DFT code. Each is under its method's name: the screened hybrid HSE06; DD-r²SCAN, which is r²SCAN with a share of 1/ε∞ = 0.22 of unscreened exact exchange; the middle-range hybrid HISS; or plain r²SCAN, whose gap is too narrow. The cell has 144 sites, on r²SCAN's lattice, with one mean-value k-point and smooth cutoffs centred on 510 eV (HSE06 and HISS) and 540 eV (DD-r²SCAN and r²SCAN). Each charge's start came from a search of many sites, shapes and spins in r²SCAN and HSE06, on an earlier build. HSE06 relaxed those starts. To find two states that a downhill path joins, one charge's structure is then given the other charge and relaxed. Each method relaxed both states at those spins, and followed each along the line through the minima, with closed shells kept unpolarised. Lower electronic states were searched for at both minima's structures, and not at the other points. The points take a looser SCF tolerance than the default, which moved a test's energy by under 0.2 meV. Where the carrier leaves its orbital on the defect, the difference of the two curves is extended as a straight line. Levels have Kumagai and Oba's correction (Phys. Rev. B 89, 195205), and count from that method's own band edges. The ions beyond the cell are added, as a second vibration that a point charge displaces, to the relaxation energies, Huang–Rhys factors, light, barriers and cross-sections. Cross-sections follow Alkauskas, Yan and Van de Walle (Phys. Rev. B 90, 075202), on each method's anharmonic curves. All take HSE06's electron–phonon coupling with the bands within 26 meV of the edge, uncorrected for the cell's charge, and a point charge's Sommerfeld factor at HSE06's harmonic mean mass. That analysis is by our own code. There is no spin–orbit coupling, dispersion term, vibrational entropy or narrowing of the gap by vibrations.", "lab_check": {"result": "This kind missed most of the marks that were set before it was compared with measurements. Only its levels passed. The figures are HSE06's, mostly for Si, Ge and GaN, and no gate oxide or silicon nitride was checked.", "levels": "Passed in HSE06 and DD-r²SCAN, and missed in the other two. 55 of 57 were found, and missed by 0.13 eV on average (10% of the gap), and by up to 0.67. DD-r²SCAN's missed by 0.13, HISS's by 0.18 and r²SCAN's by 0.28. Differences within a host missed by 0.14 eV, which is 90% of their mean size, though those over 0.2 eV had the right sign in 93% of pairs. The only three in oxides (Ga₂O₃ and ZnO) were all about 0.4 eV too shallow (34 to 71% of their depth). HSE06's gaps of GaN and AlN are 8% too narrow, and the other hybrids' 5 to 16% too wide. Oxides' gaps may be further off.", "relaxation_energies": "Missed. 20 were too large by 0.17 eV on average (53% of the measured mean), as an offset and not a factor, and the other hybrids' were larger still. In GaN about 0.07 eV of that comes from how the measured ones are defined. Changes within a host were good to 28%, and those over 0.1 eV had the right sign in 96% of pairs. Ten phonon energies were 37% too low, largely as they leave out the ions beyond the cell.", "light": "Missed. All 16 energies were too low, by 0.45 eV on average (17%; DD-r²SCAN's missed by 12% and HISS's by 11%) and by up to 1.3 in ZnO, though changes over 0.2 eV within a host all had the right sign. Ten widths in GaN were within 11% on average, but their order was unreliable.", "cross_sections": "Missed badly. 30 of 44 got a value. The 16 that release under three times their relaxation energy were off by a median factor of 10, and by up to 10⁵. The other 14 were off by a median factor of about 6,000, and by up to 10¹⁰ or more, nearly all too low, as were all 7 at attractive centres.", "barriers": "Missed. The cross-sections' own had a value for only 11, which missed by 0.02 eV on average, or as much as their size. Of the 16 classical barriers on the curves, 8 were under 0.1 eV, and the rest were 0.12 to 2.3 eV. So a high barrier or a small cross-section here doesn't show that the real capture is slow."}, "known_error": "A random sample, of 69 levels of 25 defects, was repeated in HSE06 in a cell about twice as large, at one k-point. In gaps over 2 eV the levels moved by 0.3% of the gap on average, the relaxation energies by 1.5% of their mean and the barriers by 5% of theirs. In narrower gaps those were 1.3%, 7% and 27%, the last mostly in a few cases. Cross-sections typically moved under twofold, but at worst by over 10⁵ (in Ge). By the later, fuller set of those repeats, about one in nine distances between the minima, and one in seven Huang–Rhys factors, moved by 10% or more. Searching 26 crossings in all coordinates changed their barriers by about 20% of their mean, and lowered 5 by over 0.1 eV. In a small cell, VASP's HSE06 repeated 172 sums of the two relaxation energies to 0.3% of their mean in the wider gaps, and to 0.5% in the narrower. In one more it ended in another electronic state, and was 55% higher. A barrier that rests on an extended curve is rough. Searching 61 defects again, with three times the random moves, found a lower state at 7 of their 183 stable charges (4%).", "definitions": "Q is the mass-weighted distance along the straight line from the higher charge's minimum (x = 0) to the lower's (x = 1). A charge's relaxation energy is its energy at the other's structure above its own minimum. Its phonon energy is from the cell's curvature along Q about that minimum, and its Huang–Rhys factor counts the phonons in its relaxation. A barrier on the curves is the least classical energy at which the two states meet, with the carrier at its band's edge. Tunnelling or a crossing off the line can make a real activation energy far lower, and a repulsive centre's field adds to it. Marcus's is (released − λ)²/4λ, for the mean relaxation energy λ, where the two are within twofold. A capture is inverted if it releases more than the final charge's relaxation energy. Light's energies are vertical ones, between the level and that band's edge. They're given where they lie in the gap and both charges keep the carrier on the defect, and don't show that it glows. A width is at half height, for a Gaussian. It takes one vibration along the line for all those in the cell, and so is narrower than they would give wherever soft and stiff ones both take part. A cross-section is for direct capture by many phonons alone, into one final structure, and is the coefficient over √(3kT/m), with the density-of-states mass. It leaves out capture through excited or hydrogen-like states, other vibrations, Auger capture and light, so a real one can be far larger. The carrier is taken to be in its band, though many oxides trap holes by themselves. A host's atom between the sites, with an empty site beside it, has sometimes just swung aside by about 1 Å, with its bonds whole. A small v is a vacancy.", "notes_with_values_in_HSE06_unless_they_name_another_method": ["In this host HSE06 traps a hole with no defect, about 0.11 eV from its band's edge. So a defect binds one only by as much as its level is deeper than that."], "band_gap_eV": {"HSE06": 5.72, "DD-r²SCAN": 6.58, "HISS": 6.58, "r²SCAN": 4.59}, "level_above_valence_band_eV": {"HSE06": 5.09, "DD-r²SCAN": 5.64, "HISS": 5.79, "r²SCAN": 4.34}, "distance_between_the_minima_u½Å": {"HSE06": 2.14, "DD-r²SCAN": 2.16, "HISS": 2.16, "r²SCAN": 2.1}, "longest_move_of_an_atom_Å": {"HSE06": 0.14, "DD-r²SCAN": 0.15, "HISS": 0.15, "r²SCAN": 0.13}, "part_of_each_relaxation_energy_from_ions_beyond_the_cell_eV": 0.28, "states": [{"charge": -1, "net_spin_μB": 1, "structure_in_HSE06": "One Sn lies 0.62 Å from a 7-fold site of Hf, with 4 O at 2.12 to 2.52 Å. A 3-fold site of O is empty, 1.44 Å from the Sn.", "relaxation_energy_eV": {"HSE06": 0.77, "DD-r²SCAN": 0.79, "HISS": 0.82, "r²SCAN": 0.71}, "phonon_energy_meV": {"HSE06": 30, "DD-r²SCAN": 31, "HISS": 32, "r²SCAN": 29}, "Huang_Rhys_factor": {"HSE06": 19.0, "DD-r²SCAN": 20.0, "HISS": 21.0, "r²SCAN": 18.0}}, {"charge": -2, "net_spin_μB": 0, "structure_in_HSE06": "One Sn lies 0.59 Å from a 7-fold site of Hf, with 4 O at 2.16 to 2.62 Å. A 3-fold site of O is empty, 1.48 Å from the Sn.", "relaxation_energy_eV": {"HSE06": 0.71, "DD-r²SCAN": 0.75, "HISS": 0.78, "r²SCAN": 0.62}, "phonon_energy_meV": {"HSE06": 28, "DD-r²SCAN": 29, "HISS": 30, "r²SCAN": 27}, "Huang_Rhys_factor": {"HSE06": 18.0, "DD-r²SCAN": 19.0, "HISS": 20.0, "r²SCAN": 16.0}}], "electron_capture": {"reaction": "Sn_Hf–v_O(-1) + e⁻ → Sn_Hf–v_O(-2)", "centre": "repulsive", "energy_released_eV": {"HSE06": 0.63, "DD-r²SCAN": 0.94, "HISS": 0.78, "r²SCAN": 0.24}, "barrier_on_the_curves_eV": {"HSE06": 0.0, "DD-r²SCAN": 0.01, "HISS": 0.0, "r²SCAN": 0.07}, "Marcus's_barrier_eV": {"HSE06": 0.0, "DD-r²SCAN": 0.01, "HISS": 0.0, "r²SCAN": 0.07}, "emitted_light_eV": {"DD-r²SCAN": 0.19}, "absorbed_light_that_frees_the_carrier_eV": {"HSE06": 1.39, "DD-r²SCAN": 1.74, "HISS": 1.61, "r²SCAN": 0.95}, "direct_multiphonon_cross_section_at_300_K_cm²": {"HSE06": 1.2e-16, "DD-r²SCAN": 1.1e-16, "HISS": 1.4e-16, "r²SCAN": 1.2e-17}, "its_range_among_the_hybrids_in_decades": 0.1, "in_HSE06": {"coupling_eV_per_u½Å": 0.033, "coupling_taken_at": "Sn_Hf–v_O(-2)", "Sommerfeld_factor_at_300_K": 0.009, "coefficient_at_300_K_cm³_per_s": 1.2e-09, "cross_section_cm²": {"150 K": 3.6e-17, "450 K": 2e-16}, "its_activation_energy_near_300_K_eV": 0.04}}, "hole_capture": {"reaction": "Sn_Hf–v_O(-2) + h⁺ → Sn_Hf–v_O(-1)", "centre": "attractive", "energy_released_eV": {"HSE06": 5.09, "DD-r²SCAN": 5.64, "HISS": 5.79, "r²SCAN": 4.34}, "barrier_on_the_curves_eV": {"HSE06": "over 2.5", "DD-r²SCAN": "over 2.5", "HISS": "over 2.5", "r²SCAN": "over 2.5"}, "Marcus's_barrier_eV": {"HSE06": "over 2.5", "DD-r²SCAN": "over 2.5", "HISS": "over 2.5", "r²SCAN": "over 2.5"}, "emitted_light_eV": {"HSE06": 4.33, "DD-r²SCAN": 4.84, "HISS": 4.97, "r²SCAN": 3.64}, "its_width_at_0_K_eV": {"HSE06": 0.46, "DD-r²SCAN": 0.47, "HISS": 0.47, "r²SCAN": 0.45}, "absorbed_light_that_frees_the_carrier_eV": {"DD-r²SCAN": 6.39, "HISS": 6.57}, "doubts_on_the_cross_section": "In HSE06 the capture releases over three times its relaxation energy, where one vibration gives far too little, and other routes usually take over. The coupling along the line is very weak, as it is where symmetry forbids it, so other vibrations, or a band just past the edge, may carry the capture. An attractive centre often captures much faster through its hydrogen-like states.", "direct_multiphonon_cross_section_at_300_K_cm²": {"HSE06": "under 1e-24", "DD-r²SCAN": "under 1e-24", "HISS": "under 1e-24", "r²SCAN": "under 1e-24"}, "in_HSE06": {"coupling_eV_per_u½Å": 0.0006, "coupling_taken_at": "Sn_Hf–v_O(-1)", "Sommerfeld_factor_at_300_K": 30.0}}, "agreement_between_methods": {"the_level_lies": {"in the gap's upper half": "HSE06, DD-r²SCAN, HISS and r²SCAN"}, "the_lower_barrier_on_the_curves_is": {"the electron's": "HSE06, DD-r²SCAN, HISS and r²SCAN"}, "the_electron's_capture_is": {"not inverted": "HSE06 and r²SCAN", "inverted": "DD-r²SCAN and HISS"}, "the_hole's_capture_is": {"inverted": "HSE06, DD-r²SCAN, HISS and r²SCAN"}, "range_of_λ_among_the_hybrids_as_percent_of_its_mean": 8}, "atoms_in_HSE06": {"orbital_that_takes_the_carrier": "By Löwdin's projections at x = 0.5 and one k-point, which can make like atoms differ, it has 46% on Sn1 (mostly p), 13% on Hf2 (mostly d) and 12% on Hf1 (mostly d), and 3% on the half of the atoms that is furthest from the defect.", "bonds_and_near_distances_that_change_most_Å_from_-1_to_-2": ["Hf2–Hf1 3.571 → 3.427", "O4–Sn1 2.430 → 2.560", "O10–Hf1 2.142 → 2.272", "O5–Sn1 2.519 → 2.618", "Hf1–Sn1 3.392 → 3.333", "Hf4–O3 2.196 → 2.140", "Hf3–O4 2.105 → 2.059", "O9–Hf5 2.262 → 2.219"], "shortest_distances_between_a_vacancy's_neighbours_Å": ["Hf–Sn 3.00 → 3.01 (3.31 in the perfect crystal)", "Hf–Sn 3.39 → 3.33 (3.91 in the perfect crystal)", "Hf–Hf 3.57 → 3.43 (3.41 in the perfect crystal)"], "columns": "atom | place at x = 0, in Å from the defect's middle | move to x = 1, in Å | moments at x = 0 and 1, in μB | Bader charges likewise", "nearest_atoms": ["Sn1 | -0.59 0.40 -0.12 | -0.02 0.03 -0.02 | 0.39 0.00 | 1.05 0.75", "Hf1 | 1.80 -1.97 -0.61 | -0.04 0.08 0.06 | 0.11 0.00 | 2.65 2.48", "O1 | 0.07 2.26 -0.89 | 0.03 0.06 -0.01 | 0.04 0.00 | -1.35 -1.35", "O2 | -0.33 1.33 1.84 | 0.02 0.00 0.00 | 0.01 0.00 | -1.35 -1.35", "Hf2 | 1.38 0.28 2.14 | 0.01 -0.03 -0.04 | 0.14 0.00 | 2.62 2.49", "O3 | 2.78 -0.88 1.02 | 0.10 -0.01 0.04 | 0.03 0.00 | -1.44 -1.44", "O4 | -1.89 -0.91 -1.70 | -0.07 -0.08 -0.08 | 0.05 0.00 | -1.38 -1.38", "O5 | -2.31 -0.98 1.09 | -0.07 -0.05 0.03 | 0.03 0.00 | -1.39 -1.38", "O6 | 0.99 -1.21 -2.42 | 0.00 0.00 0.01 | 0.00 0.00 | -1.38 -1.38", "O7 | 0.18 -1.27 2.69 | 0.00 -0.01 0.01 | 0.00 0.00 | -1.38 -1.38", "O8 | 0.01 -2.92 -0.81 | -0.01 0.00 0.00 | 0.00 0.00 | -1.38 -1.38", "O9 | 2.40 1.80 0.84 | 0.04 0.03 0.01 | 0.01 0.00 | -1.42 -1.43", "Hf3 | -0.74 -2.32 -2.76 | 0.00 -0.01 0.00 | 0.01 0.00 | 2.77 2.76", "O10 | 2.82 -3.44 -1.77 | 0.02 -0.02 -0.01 | 0.01 0.00 | -1.40 -1.41", "Hf4 | 3.54 -2.36 2.46 | 0.01 0.00 0.01 | 0.01 0.00 | 2.76 2.76", "Hf5 | 3.56 2.86 2.47 | 0.00 -0.01 0.00 | 0.00 0.00 | 2.77 2.76"]}, "curves_in_HSE06": {"columns": "x | Q in u½Å | the cell's energy in eV above its own minimum, of Sn_Hf–v_O(-1) | of Sn_Hf–v_O(-2). Brackets mark a point that the curve leaves out, as one charge's electrons are changing their state there or before it, and a dash one that wasn't obtained.", "points": ["-2.40 | -5.13 | 2.513 | –", "-1.67 | -3.58 | 1.365 | (2.306)", "-1.09 | -2.34 | 0.600 | (1.608)", "-0.53 | -1.14 | 0.143 | 0.959", "0.00 | 0.00 | 0.000 | 0.429", "0.25 | 0.53 | 0.031 | 0.245", "0.50 | 1.07 | 0.122 | 0.110", "0.75 | 1.60 | 0.273 | 0.028", "1.00 | 2.14 | 0.481 | 0.000", "1.56 | 3.35 | 1.158 | 0.142", "2.16 | 4.62 | 2.168 | 0.600", "2.77 | 5.92 | 3.510 | 1.399", "3.41 | 7.30 | 5.245 | 2.598"]}, "host_crystal": {"primitive_cell_Å": ["5.1136 0.0000 -0.0068", "0.0000 5.1816 0.0000", "-0.8647 0.0000 5.2237"], "supercell_matrix": [[-1, 2, -1], [1, 2, 1], [2, -1, -1]], "nearest_image_Å": 12.4, "means_over_directions_in_r²SCAN": {"optical_permittivity": 4.55, "static_permittivity": 17.6, "mean_longitudinal_optical_phonon_meV": 83}, "masses_of_one_band_and_valley_in_HSE06": {"electron": {"density_of_states": 1.6, "harmonic_mean": 1.3}, "hole": {"density_of_states": 3.1, "harmonic_mean": 2.7}}}, "run_times": ["HSE06 relaxation and search for lower electronic states in our DFT code, 3 runs (143 atoms): 30 to 38 s each on one H200.", "HSE06 in our DFT code: both charges' relaxations, the points of both curves, and the searches for lower electronic states (143 atoms): 219 s on one H200.", "HSE06 relaxation of the perfect supercell, and band edges in the primitive cell, in our DFT code (144 atoms): 19 s on one H200.", "HSE06 electron–phonon couplings with the band edges in our DFT code (143 atoms): 152 s on one H200.", "DD-r²SCAN in our DFT code: both charges' relaxations, the points of both curves, and the searches for lower electronic states (143 atoms): 283 s on one H200.", "DD-r²SCAN relaxation of the perfect supercell, and band edges in the primitive cell, in our DFT code (144 atoms): 17 s on one H200.", "HISS in our DFT code: both charges' relaxations, the points of both curves, and the searches for lower electronic states (143 atoms): 292 s on one H200.", "HISS relaxation of the perfect supercell, and band edges in the primitive cell, in our DFT code (144 atoms): 49 s on one H200.", "r²SCAN in our DFT code: both charges' relaxations, the points of both curves, and the searches for lower electronic states (143 atoms): 2,055 s on 32 vCPUs (Intel Xeon).", "r²SCAN relaxation of the perfect supercell, and band edges in the primitive cell, in our DFT code (144 atoms): 20 s on 32 vCPUs (AMD EPYC)."]}